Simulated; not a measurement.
{"title": "BH₂* → BH* + H*, at the two atoms of one dimer (C–BH₂ and bare C) on otherwise H-covered diamond(001)-2×1", "sort": "decomposition of an adsorbed fragment", "process": "epitaxy on diamond from the vapour, or its doping, pretreatment or contamination", "equation": "BH₂* → BH* + H*", "surface": "H-covered diamond(001)-2×1: rows of dimers, eight to a cell. Each dangling bond bears H, except at the reacting site. The site is the two atoms of one dimer (C and C), of which the first bears BH₂ and the second nothing. What it costs to uncover a site isn't counted. In the equation, * marks a group on the surface.", "series": [{"series": "decomposition of an adsorbed fragment, as the reaction changes (crystal: diamond; face: (001)-2×1; cover of the other sites: H; site: the two atoms of one dimer; other atom's group: nothing)", "what_changes": "the reaction", "here": "BH₂* → BH* + H*, at the two atoms of one dimer (C–BH₂ and bare C)"}, {"series": "decomposition of an adsorbed fragment, as the crystal changes (reaction: BH₂* → BH* + H*; face: (001)-2×1; cover of the other sites: H; site: the two atoms of one dimer; other atom's group: nothing)", "what_changes": "the crystal", "here": "diamond, at the two atoms of one dimer (C–BH₂ and bare C)"}, {"series": "decomposition of an adsorbed fragment, as the face changes (reaction: BH₂* → BH* + H*; crystal: diamond; cover of the other sites: H; other atom's group: nothing)", "what_changes": "the face", "here": "(001)-2×1, at the two atoms of one dimer (C–BH₂ and bare C)"}], "method": {"slab": "The slab has 7 atomic layers, and was built at the bulk's r²SCAN+rVV10 lattice constants. Its lowest two layers are held, as is the underside's ending of H on dimers. The top's reconstruction and cover were chosen, and weren't tested against others. For this record DFT relaxed all but the 48 held atoms of the slab's 145 (BC₁₁₂H₃₂), in a periodic cell of 10.06 by 10.06 Å at 90° (1.01 nm²) that is 20 Å high.", "dft": "Plane-wave PAW DFT in our DFT code, with a cutoff of 510 eV (around which the plane waves fade out), a 2×2 mesh of k-points shifted from Γ by 0.5 and 0.5 of a step, Gaussian smearing of 0.02 eV and a dipole correction. Structures were converged on r²SCAN+rVV10's own forces, to 0.03 eV/Å unless a doubt says otherwise, by our optimiser, in which a learned potential only chooses the next point. Each energy is then a single point with a search for lower electronic states, magnetic ones included. The values in HSE06-D3(BJ), rev-vdW-DF2, RPBE and ωB97M-V are such single points on r²SCAN+rVV10's structures, and not those methods' own minima or saddles. RPBE has no dispersion term, so can put a state that dispersion binds, as it does a large adsorbed molecule, far too high.", "search": "Paths were searched with the potential PET-MAD (PET-MAD-S 1.6, learned from r²SCAN without spin), with D3(BJ) added. From 1 choice of reacting atoms it relaxed 123 poses with the bonds half made, tried to climb from 4 of them to saddles, and drove the bonds from 10 other starts, and found 13 paths, repeats included. One of the lowest paths was then tried in DFT. Each saddle has a negative curvature in DFT, and was followed down on both sides. A lower path, or another reaction altogether, may exist.", "clusters": "A value “on a cluster” is the slab's in ωB97M-V, plus the named method's less ωB97M-V's on C4H10B, which is cut from each structure around the reacting atoms, with H on its 8 cut bonds. A gas is its own cluster. Those runs are our DFT code's, all-electron and scalar-relativistic, with the functionals in x2c-TZVPPall with added diffuse functions, and with no counterpoise correction. CCSD(T) is on restricted Hartree–Fock orbitals, with a frozen core and frozen natural orbitals, in x2c-TZVPPall, and MP2 adds the step to x2c-QZVPPall with diffuse functions, without extrapolating. Whatever the cluster leaves out, such as most of a molecule's binding by dispersion, stays the hybrid's. As a test of the cut, the change from r²SCAN+rVV10 to ωB97M-V in the barrier differs by 0.07 eV between cluster and slab, or 6% of that value.", "zero_point_terms": "They are harmonic, from the vibrations of 7 atoms at and around the reacting bonds, with all the others held. Each is for r²SCAN+rVV10's own states, and needn't suit a method whose value is between others.", "warnings": "The optimiser's points go through the program's interface for dynamics, which can warn of a trajectory's energy whenever the search jumps to an unrelated structure. A real change of electronic state at a given structure shows against its single point, and is then listed as a doubt."}, "known_errors": ["This sort of step missed our check against measurements. Against a barrier that we estimated from the measured lifetime of SiH₃ on Si(001) and an assumed prefactor, with zero-point terms added and the lowest of our mechanisms, r²SCAN+rVV10 was 0.34 eV too low (36% of its size). On the same structures the error was 0.34 eV (37%) in HSE06-D3(BJ), 0.53 eV (56%) in rev-vdW-DF2, 0.40 eV (43%) in RPBE.", "In 94 random steps of this kind, a second search with two to four times the tries found a path more than 0.1 eV lower, or one with no barrier, in 6, where barriers averaged 1.0 eV. Six slower ones hadn't ended, and neither search can find a mechanism that wasn't among its routes.", "On our structures, mostly of non-metals, VASP's single points repeated 133 of r²SCAN+rVV10's barriers to 0.008 eV on average (1% of their mean size), and 159 reaction energies to 0.012 eV (1%). A finer k-mesh moved such values by under 0.01 eV on average (under 1%), and by 0.17 eV at most.", "Energies are electronic ones, extrapolated to no smearing, with no zero-point, thermal or entropy terms and no spin–orbit coupling. They hold for this slab and coverage, and the slab's size wasn't varied for this case."], "doubts": ["Some of these results are doubtful; see the notes after them."], "reacting_bonds": {"site_and_mechanism": "the group's H moves to a surface C atom that is bonded to its site", "bonds_to_form": ["H145–C7"], "bonds_to_break": ["B143–H145"]}, "outcome": "One saddle was found on the path.", "values": [{"quantity": "barrier", "definition": "The energy of the saddle less that of the surface before the step.", "eV": {"r²SCAN+rVV10": 1.16, "CCSD(T) on a cluster": 1.08, "HSE06-D3(BJ)": 1.04, "rev-vdW-DF2": 1.13, "RPBE": 1.1, "ωB97M-V": 1.1}, "agreement": "The slab's 4 methods with dispersion span 0.12 eV, or 10% of r²SCAN+rVV10's value.", "zero_point_term_to_add_eV": {"r²SCAN+rVV10": -0.06}}, {"quantity": "reverse barrier, with further reactions", "definition": "The energy of the saddle less that of the path's end. It isn't that of the equation as written, since other bonds have changed too (in the path's end, C7–B143 parted).", "eV": {"r²SCAN+rVV10": 0.79, "CCSD(T) on a cluster": 0.96, "HSE06-D3(BJ)": 0.82, "rev-vdW-DF2": 0.72, "RPBE": 0.71, "ωB97M-V": 0.86}, "agreement": "The slab's 4 methods with dispersion span 0.14 eV, or 18% of r²SCAN+rVV10's value.", "zero_point_term_to_add_eV": {"r²SCAN+rVV10": -0.09}}, {"quantity": "reaction energy, with further reactions", "definition": "The energy of the path's end less that of the surface before the step. It's negative where the step releases energy. The product is the minimum in which this path ends, and may not be the lowest. It isn't that of the equation as written, since other bonds have changed too (in the path's end, C7–B143 parted).", "eV": {"r²SCAN+rVV10": 0.37, "CCSD(T) on a cluster": 0.12, "HSE06-D3(BJ)": 0.22, "rev-vdW-DF2": 0.41, "RPBE": 0.4, "ωB97M-V": 0.24}, "agreement": "The slab's 4 methods with dispersion agree on the sign, and span 0.19 eV, or 51% of r²SCAN+rVV10's value. RPBE, without dispersion, has the same sign as r²SCAN+rVV10.", "zero_point_term_to_add_eV": {"r²SCAN+rVV10": 0.02}}, {"quantity": "reaction energy to the lowest product found", "definition": "The same equation's energy, to the lowest product found, which DFT relaxed from a like state that this or another case had reached on the same face. This case's series take this value. In it C7 is bonded to H145, C23, C27 and B143; B143 is bonded to H144, C6 and C7; H145 is bonded to C7.", "eV": {"r²SCAN+rVV10": -0.26, "HSE06-D3(BJ)": -0.35, "rev-vdW-DF2": -0.12, "RPBE": -0.02, "ωB97M-V": -0.37}, "agreement": "The slab's 4 methods with dispersion agree on the sign, and span 0.25 eV, or 96% of r²SCAN+rVV10's value."}], "rate_constants": {"about": "log₁₀ of rates in s⁻¹ over one saddle at one site, by harmonic transition-state theory. Each takes its method's energies, and r²SCAN+rVV10's quantum vibrations of the atoms that the zero-point terms cover, with those under 50 cm⁻¹ raised to that. The spread is that of the methods with dispersion. It isn't the whole error, since tunnelling, other paths, anharmonic motion and the other atoms' entropy are left out. None is given where a barrier is too low for the theory, or from a molecule that the method binds by under 3kT. They haven't been checked against measurements, and aren't rates of growth or etching.", "tables": [{"of": "From the surface before the step over the saddle.", "rates": [{"celsius": 700, "log10_per_second": {"r²SCAN+rVV10": 7.5, "CCSD(T) on a cluster": 7.9, "HSE06-D3(BJ)": 8.1, "rev-vdW-DF2": 7.6, "RPBE": 7.8, "ωB97M-V": 7.8}, "spread_in_decades": 0.6}, {"celsius": 900, "log10_per_second": {"r²SCAN+rVV10": 8.5, "CCSD(T) on a cluster": 8.8, "HSE06-D3(BJ)": 9.0, "rev-vdW-DF2": 8.6, "RPBE": 8.7, "ωB97M-V": 8.8}, "spread_in_decades": 0.5}, {"celsius": 1100, "log10_per_second": {"r²SCAN+rVV10": 9.2, "CCSD(T) on a cluster": 9.5, "HSE06-D3(BJ)": 9.7, "rev-vdW-DF2": 9.3, "RPBE": 9.4, "ωB97M-V": 9.4}, "spread_in_decades": 0.5}]}]}, "states": {"about": "All of these are r²SCAN+rVV10's, unless a key names another method. An atom's number is its place in the cell, and a bonded neighbour is any atom within about 1.3 times the sum of the covalent radii, which at a saddle can be a mere contact. Energies count from the surface before the step, with any arriving gas far away. An imaginary wavenumber is from DFT's curvature along a direction that the optimiser's model gave, so its size is a lower limit. Stiff vibrations are the harmonic ones above 1300 cm⁻¹, of the atoms around the reacting bonds alone. Atoms' moments are Hirshfeld's. A slab's gap and edges are those of the whole thin slab at its k-points, surface states and underside included, so they aren't the material's own. Those points omit Γ, so they can overstate even the slab's gap, and serve only to compare states. The dipole is the whole cell's, and is positive where its positive end is on top.", "in_order": [{"state": "the surface before the step", "is": "a minimum", "energy_eV": 0.0, "lengths_Å": {"H145–C7": 2.38, "B143–H145": 1.2}, "stiff_vibrations_per_cm": [2523, 2569], "bonded_neighbours_Å": {"C7": "C23 1.51, C27 1.51, C6 1.92, B143 1.61", "B143": "H144 1.20, H145 1.20, C6 1.61, C7 1.61", "H145": "B143 1.20"}, "bader_charges_e": {"C7": -0.48, "B143": 1.9, "H145": -0.62}, "moments_muB": {"cell": 1.0, "C7": 0.29, "C6": 0.29}, "gap_eV": {"r²SCAN+rVV10": 1.26, "HSE06-D3(BJ)": 1.97}, "band_edges_from_the_vacuum_eV": {"r²SCAN+rVV10": {"highest_filled": -5.16, "lowest_empty": -3.9}, "HSE06-D3(BJ)": {"highest_filled": -5.58, "lowest_empty": -3.61}}, "dipole_e_Å": -0.34}, {"state": "the path's start", "is": "a minimum", "energy_eV": 0.0, "lengths_Å": {"H145–C7": 2.38, "B143–H145": 1.2}}, {"state": "the saddle", "is": "a saddle", "energy_eV": 1.16, "lengths_Å": {"H145–C7": 1.52, "B143–H145": 1.28}, "angles_deg": {"B143–H145–C7": 79}, "imaginary_wavenumber_per_cm": 1111, "stiff_vibrations_per_cm": [2199, 2641], "bonded_neighbours_Å": {"C7": "C23 1.53, C27 1.53, C6 1.61, B143 1.78", "B143": "H144 1.19, H145 1.28, C6 1.54, C7 1.78", "H145": "B143 1.28"}, "bader_charges_e": {"C7": -0.19, "B143": 1.62, "H145": -0.35}, "moments_muB": {"cell": 1.0, "B143": 0.42, "C7": 0.23}, "gap_eV": {"r²SCAN+rVV10": 1.84, "HSE06-D3(BJ)": 2.43}, "dipole_e_Å": -0.15}, {"state": "the path's end", "is": "a minimum", "energy_eV": 0.37, "lengths_Å": {"H145–C7": 1.1, "B143–H145": 2.27}, "stiff_vibrations_per_cm": [2631, 2984], "bonded_neighbours_Å": {"C7": "H145 1.10, C23 1.53, C27 1.54, C6 1.72", "B143": "H144 1.19, C6 1.51", "H145": "C7 1.10"}, "bader_charges_e": {"C7": -0.04, "B143": 1.36, "H145": -0.01}, "moments_muB": {"cell": 1.0, "B143": 0.7}, "gap_eV": {"r²SCAN+rVV10": 2.67, "HSE06-D3(BJ)": 3.42}, "dipole_e_Å": -0.11, "other_bonds_since_the_reactants": "C7–B143 parted"}]}, "structures": {"about": "Positions in Å of the reacting groups and the atoms that hold them, with the vacuum along +z. The slab is periodic in its plane, so two bonded atoms may be printed a cell apart. The minima and saddles are r²SCAN+rVV10's.", "the path's start": "C6 4.07 3.77 12.19; C7 5.99 3.77 12.19; C23 6.23 2.50 11.41; C27 6.23 5.04 11.41; B143 5.03 3.77 13.48; H144 5.03 4.79 14.12; H145 5.03 2.76 14.11", "the saddle": "C6 4.21 3.77 12.18; C7 5.82 3.77 12.12; C23 6.20 2.49 11.39; C27 6.21 5.06 11.40; B143 4.83 3.85 13.60; H144 4.84 4.76 14.36; H145 5.98 3.29 13.55", "the path's end": "C6 4.18 3.77 12.21; C7 5.90 3.77 12.18; C23 6.20 2.50 11.38; C27 6.20 5.05 11.39; B143 4.18 3.74 13.73; H144 4.31 4.62 14.52; H145 6.37 3.77 13.17"}, "notes_on_the_results": {"doubts": ["As relaxed, the surface differs from the surface as it was built and described: it has gained 1 C–B bond.", "By the path's end, C7–B143 parted too. The equation doesn't show that, and the energies include it."]}, "run_times": ["relaxations with the learned potential PET-MAD and D3(BJ) (145 atoms): 93 s on 8 vCPUs (AMD EPYC).", "search for the step's paths with the learned potential PET-MAD and D3(BJ) (145 atoms): 3,767 s on 16 vCPUs (AMD EPYC).", "r²SCAN+rVV10 relaxation in our DFT code, with the learned potential PET-MAD choosing the steps, 2 runs (145 atoms): 133 to 180 s each on 16 vCPUs (AMD EPYC, AMD EPYC 9755).", "r²SCAN+rVV10 single point in our DFT code, with a search for lower electronic states, 5 runs (145 atoms): 146 to 383 s each on 16 vCPUs (AMD EPYC, AMD EPYC 9755, Intel Xeon).", "r²SCAN+rVV10 search for saddles and their ends in our DFT code, with the learned potential PET-MAD choosing the steps (145 atoms): 1,136 s on 16 vCPUs (Intel Xeon).", "rev-vdW-DF2 single point in our DFT code, with a search for lower electronic states, 2 runs (145 atoms): 116 to 126 s each on 16 vCPUs (AMD EPYC 9755).", "RPBE single point in our DFT code, with a search for lower electronic states, 2 runs (145 atoms): 96 to 102 s each on 16 vCPUs (AMD EPYC 9755, Intel Xeon 6975P-C).", "HSE06-D3(BJ) single point in our DFT code, with a search for lower electronic states, 2 runs (145 atoms): 18 to 20 s each on one H100.", "ωB97M-V single point in our DFT code, with a search for lower electronic states, 2 runs (145 atoms): 31 to 34 s each on one H100.", "rev-vdW-DF2 single points on 2 structures in our DFT code, with a search for lower electronic states (145 atoms): 221 s on 16 vCPUs (AMD EPYC 9755).", "RPBE single points on 2 structures in our DFT code, with a search for lower electronic states (145 atoms): 213 s on 16 vCPUs (AMD EPYC 9755).", "HSE06-D3(BJ) single points on 2 structures in our DFT code, with a search for lower electronic states (145 atoms): 30 s on one H100.", "ωB97M-V single points on 2 structures in our DFT code, with a search for lower electronic states (145 atoms): 68 s on one H100.", "r²SCAN+rVV10 force constants by finite differences in our DFT code, 3 runs (145 atoms): 515 to 1,205 s each on 16 vCPUs (AMD EPYC).", "single points of a molecule or a capped cluster in HSE06-D3(BJ), ωB97M-V, r²SCAN+rVV10, in a triple-zeta basis, in our DFT code, 3 runs (15 atoms): 9 to 25 s each on 8 vCPUs (AMD EPYC 9755).", "CCSD(T) of a molecule or a capped cluster in a triple-zeta basis, with MP2 in a quadruple-zeta one, in our DFT code, 3 runs (15 atoms): 384 to 400 s each on 8 vCPUs (AMD EPYC 9755, Intel Xeon)."]}